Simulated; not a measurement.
{"formula": "Ca8Mg2Rh", "space_group": "C2/m", "property": "relaxed structure and formation energy", "method": {"name": "r²SCAN", "program": "dft", "known_error": "On alloys and other crystals with few anions or none in our tests, it missed measured formation enthalpies by 0.05 eV per atom and volumes by 1.5% on average. Its competing phases and elements may have used any of our builds. Put on one zero, their energies agreed within 0.13 meV per atom in nine of ten, but about one magnetic run in fifty ended in another state."}, "notes": ["A learned potential took the relaxation's first steps, and DFT finished it. No distortion of lower symmetry was looked for, except any that an order of spins or orbitals brings, so the crystal may be unstable against one.", "The hull is built from a list of measured and predicted phases of these elements, in the same method. Most of those were relaxed by a learned potential and then loosely by DFT, which in a few left the potential's cell as it was.", "In our tests the cohesive energies of 22 transition metals missed by 0.4 eV per atom on average, and a compound carries its elements' errors in proportion.", "The states at the Fermi level are averaged over about 0.1 eV.", "A label such as Ca1 counts that element's sites, in the structure's order.", "The formation energy is relative to fcc Ca, hcp Mg and fcc Rh.", "Our list of phases has no other structure of this formula, so none was compared."], "values": {"formation_energy_eV_per_atom": -0.097, "energy_above_hull_meV_per_atom": 56, "cohesive_energy_eV_per_atom": 2.42, "band_gap_eV": 0.0, "states_at_fermi_level_per_eV_per_atom": 0.85, "unenhanced_sommerfeld_coefficient_mJ_per_K2_per_mol_of_atoms": 2.01, "density_g_per_cm3": 2.1, "volume_Å3_per_atom": 33.87, "magnetic_order": "none", "dimensions_of_bonding": 3, "is_polar": false, "nearest_neighbours_Å": {"Ca–Rh": 2.79, "Ca–Ca": 3.32, "Ca–Mg": 3.39}, "neighbours": {"Ca1": "1 Rh at 2.80 Å, 7 Ca at 3.51 to 3.91 Å and 2 Mg at 3.70 Å", "Ca2": "1 Rh at 2.79 Å, 3 Mg (1 at 3.49 and 2 at 3.56 Å) and 7 Ca at 3.64 to 3.83 Å", "Ca3": "4 Mg (1 at 3.39, 2 at 3.59 and 1 at 3.89 Å) and 8 Ca at 3.69 to 4.09 Å", "Ca4": "8 Ca at 3.32 to 4.09 Å, 2 Rh at 3.33 Å and 1 Mg at 3.40 Å", "Mg": "10 Ca at 3.39 to 3.89 Å", "Rh": "8 Ca (2 at 2.79, 2 at 2.80 and 4 at 3.33 Å) [distorted cube]"}, "lowest_mixture_of_other_formulas": [{"formula": "Ca5Rh", "space_group": "Pnma", "share_of_atoms": 0.545, "formation_energy_eV_per_atom": -0.215, "structure_is_from": "the Materials Project"}, {"formula": "CaMg2", "space_group": "P6_3/mmc", "share_of_atoms": 0.273, "formation_energy_eV_per_atom": -0.131, "structure_is_from": "the Materials Project"}, {"formula": "Ca", "share_of_atoms": 0.182}], "energy_above_that_mixture_meV_per_atom": 56}, "structure": {"cell": {"a": 19.073, "b": 5.775, "c": 7.23, "beta": 110.65}, "sites": [["Ca", "4i", 0.0921, 0, 0.3998], ["Ca", "4i", 0.1369, 0, 0.9411], ["Ca", "4i", 0.2941, 0, 0.7267], ["Ca", "4i", 0.4862, 0, 0.2145], ["Mg", "4i", 0.319, 0, 0.2849], ["Rh", "2a", 0, 0, 0]], "relaxed_in": "r²SCAN", "before_relaxation": {"source": "a calculated one from the Alexandria database", "space_group": "C2/m", "cell": {"a": 19.083, "b": 5.716, "c": 7.248, "beta": 110.61}, "sites": [["Ca", "4i", 0.093, 0, 0.4045], ["Ca", "4i", 0.1388, 0, 0.9435], ["Ca", "4i", 0.2948, 0, 0.7231], ["Ca", "4i", 0.4854, 0, 0.2135], ["Mg", "4i", 0.3185, 0, 0.2823], ["Rh", "2a", 0, 0, 0]]}}, "notes_on_the_results": {"notes": ["No moments survive from a start with parallel spins."]}, "run_times": {"relaxation_and_ground_state": ["The learned potential PET-MAD, first guess at the structure, which DFT may not use (11 atoms): 9 s on 4 vCPUs (AMD EPYC).", "r²SCAN single point, 2 runs (11 atoms): 16 s (100 k-points, light settings) and 30 s (24 k-points, spin-polarised) on 4 vCPUs (AMD EPYC).", "r²SCAN single point, 2 runs (11 atoms): 11 s (243 k-points) and 13 s (100 k-points, spin-polarised, light settings) on 16 vCPUs (AMD EPYC).", "r²SCAN relaxation (11 atoms, 120 k-points, 4 steps): 14 s on 16 vCPUs (AMD EPYC).", "r²SCAN single point with band energies (11 atoms, 144 k-points, bands at 164 k-points): 19 s on 16 vCPUs (AMD EPYC).", "Together these used 19 vCPU-minutes."]}}